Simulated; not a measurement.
{"formula": "C6H6NO6P", "space_group": "P2_1", "property": "Bader charges", "method": {"name": "r²SCAN+rVV10, with Bader's analysis of the density", "program": "our DFT code", "known_error": "In our tests on over 100 crystals, our DFT code's and VASP's mean charges of an element differed by 0.01 e in the median, and by about 0.3 e at most, in perchlorates, where our DFT code's match a calculation with all the electrons."}, "notes": ["Sites are numbered by element in the order of the structure's list, and are given only where an element's atoms differ by 0.05 e or more.", "A Bader charge is not an oxidation state: in a salt it's usually smaller, and in an alloy it also counts how the atoms share the space.", "Our own script averages the atoms' charges, and gives any maximum of the density on a bond between two like atoms of a non-metal or metalloid to those atoms.", "The remaining notes are on the crystal's structure and ground state.", "In a crystal of molecules, the gap in r²SCAN+rVV10 was typically 35 to 45% narrower than by G₀W₀ in our tests."], "structure": {"cell": {"a": 5.302, "b": 6.157, "c": 12.225, "beta": 103.23}, "sites": [["C", "2a", -0.0024, -0.0005, 0.3417], ["C", "2a", 0.0925, 0.8004, 0.385], ["C", "2a", 0.1045, 0.0964, 0.2602], ["C", "2a", 0.2917, 0.7052, 0.3453], ["C", "2a", 0.3018, 1, 0.2195], ["C", "2a", 0.3957, 0.8001, 0.2625], ["H", "2a", 0.0142, 0.7209, 0.4487], ["H", "2a", 0.1558, 0.5814, 0.6294], ["H", "2a", 0.18, 0.2056, 0.948], ["H", "2a", 0.2501, 0.5843, 0.9937], ["H", "2a", 0.3864, 0.0829, 0.1584], ["H", "2a", 0.4492, 0.2202, 0.7658], ["P", "2a", 0.0813, 0.8719, 0.9016], ["O", "2a", 0.0145, 0.3028, 0.2256], ["O", "2a", 0.1325, 0.3752, 0.0363], ["O", "2a", 0.1991, 0.0963, 0.8888], ["O", "2a", 0.3051, 0.7161, 0.9563], ["O", "2a", 0.3057, 0.4151, 0.4658], ["O", "2a", 0.419, 0.921, 0.6403], ["N", "2a", 0.4003, 0.5002, 0.3937]], "relaxed_in": "r²SCAN+rVV10", "starting_structure": "a measured one from the Crystallography Open Database"}, "values": {"mean_charges_e": {"C": 0.13, "H": 0.31, "P": 3.88, "O": -1.14, "N": 0.37}, "charges_of_unlike_sites_e": {"C1": 0.03, "C2": 0.04, "C3": 0.42, "C4": 0.25, "C5": 0.0, "C6": 0.01, "H1": 0.13, "H2": 0.13, "H3": 0.68, "H4": 0.68, "H5": 0.1, "H6": 0.14, "O1": -1.41, "O2": -1.53, "O3": -1.47, "O4": -1.47, "O5": -0.5, "O6": -0.49}, "mean_basin_volumes_Å3": {"C": 10.2, "H": 4.1, "P": 2.8, "O": 16.4, "N": 6.8}}, "ground_state": {"method": "r²SCAN+rVV10", "program": "our DFT code", "energy_above_hull_meV_per_atom": 345, "magnetic_order": "none"}, "run_times": {"this_property": ["Our DFT code, r²SCAN+rVV10 single point with Bader charges (40 atoms, 96 k-points): 32 s on 16 vCPUs (AMD EPYC)."]}}